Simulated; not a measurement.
{"material": "amorphous SiO₂/largely crystalline HfO₂ with an oxide layer of Ra", "family": "dipole layers between amorphous silica and largely crystalline hafnia", "design": {"dopant": "Ra", "codopant": null, "share": 50}, "added_cations_1e14_per_cm2": {"Ra": 7.26}, "method": "Learned potentials made this structure. NEP89 quenched the two films, and PET-MAD relaxed them, and then, with every mass set to 25 u, melted the middle of the stack at 5000 K, held it at 3200 K for 4.5 ps, cooled it to 1400 K in 9 ps and then to 100 K, and relaxed it. r²SCAN at 500 eV (PAW, Γ point, dipole correction) then relaxed it for up to 12 steps, towards 0.12 eV/Å. Atoms tagged 0 stayed where the potentials put them, and those tagged 2 moved as one body. The undoped stacks' and crystalline oxides' values were calculated beforehand in the DFT code, with the same PAW files. A threshold shift is the vacuum step of a blank, which is the same stack with a layer of HfO₂, less this stack's.", "check_against_measurements": "This method missed its check: for six elements, differences between mean shifts were 0.32 V off, where 0.25 was allowed and predicting no change gives 0.44. That supports a large change's direction, and not its size. The other quantities are unchecked. No measured shift was compared for Ra.", "limits": "There is no silicon channel, gate metal or fixed charge, and the layer was put at the interface by hand. The potentials have no explicit long-range electrostatics. PET-MAD's energies favour large dipoles more than r²SCAN's do, so it probably exaggerates differences between layers. The slab's free faces can set its gap. The melt's height is fixed by an assumed volume for each oxide, which the added thickness mostly repeats.", "note": "This is one small glass. Its step scatters from glass to glass by 0.6 to 1.2 V, depending on the layer, so only the mean of many is a prediction. A state's shares are as the DFT code divides it among the atoms, and another division would give other shares.", "zero_of_the_shifts": "The blank only adds HfO₂ to HfO₂, which should shift nothing, yet its vacuum step lies 0.26 ± 0.05 V from that of the stack with no layer, for an unknown cause. So the zero of these shifts is unsure by about that much, and those from the blank were mostly more negative than the measured ones.", "threshold_shift_of_all_cells_V": {"mean": -1.057, "standard_error": 0.083, "cells": 127, "mean_from_the_stack_with_no_layer": -0.793}, "r2SCAN": {"vacuum_step_hafnia_less_silica_eV": -1.571, "slab_gap_eV": 3.65, "highest_filled_state_shares": {"O": 0.94, "Si": 0.0, "Hf": 0.05, "Ra": 0.02}, "lowest_empty_state_shares": {"O": 0.42, "Si": 0.0, "Hf": 0.58, "Ra": 0.0}, "threshold_shift_V": 0.22, "largest_force_left_eV_per_angstrom": 0.09, "dopants": {"Ra": {"effective_coordination_number": 6.32, "oxygen_bond_angstrom": 2.828, "share_of_its_oxygens_on_Si": 0.22, "share_of_its_oxygens_on_Hf": 0.78}}, "Si_O_Si_bridges": 47, "oxygens_on_one_Si": 3, "O_O_bonds": 0}, "structure_from_the_learned_potentials": {"cell_angstrom": [10.5, 10.5, 30.0], "elements": "O O O O Si O O Si O Si O Si O O O O O Si Si O O Si Si Si O Si O O O Si O O O Si Si O O O Si O Si O O Si O Si O O Si O O O O O Si O O O O O O Si O Si Si O O O Si O O Si O O Hf O O O O O Hf O Hf Hf O O O Hf Hf O Hf Hf O O Hf Hf O O O O O O O O O Hf O O Hf Hf O O O O O O O Hf O O O Hf Hf Hf O Hf Hf O O O Hf O O O Hf O O O Hf O Hf O Hf O O Ra O Ra Ra Ra O Ra Ra Ra O O O O O Ra", "tags": "1110101011001110101010100111111101010000011100000000000110011100111100011122121222121121222221111111221212212122121121211121112222122112211121221111111111111111", "positions_angstrom": [[7.766, 1.999, 16.103], [7.701, 8.223, 9.774], [9.573, 2.073, 12.111], [5.884, 2.443, 5.549], [0.435, 1.599, 11.377], [0.564, 1.267, 5.464], [0.718, 0.051, 11.751], [8.22, 1.629, 8.349], [8.842, 5.988, 9.382], [3.061, 5.944, 10.177], [4.979, 0.571, 7.314], [3.121, 4.092, 7.731], [4.461, 2.734, 11.615], [0.361, 8.819, 9.864], [10.491, 5.974, 11.417], [8.508, 2.124, 5.309], [9.145, 8.938, 11.848], [9.2, 8.319, 5.926], [1.588, 8.219, 9.018], [8.0, 7.351, 5.32], [5.621, 0.95, 9.911], [5.835, 0.018, 8.567], [7.707, 8.217, 11.404], [1.862, 1.843, 8.826], [3.276, 1.653, 5.68], [4.298, 8.028, 9.005], [8.586, 1.86, 9.875], [3.361, 4.695, 9.236], [1.218, 8.028, 12.275], [1.224, 6.347, 12.371], [8.734, 4.23, 11.542], [1.798, 6.678, 9.478], [7.012, 6.582, 7.597], [8.971, 5.692, 10.962], [3.934, 6.487, 6.218], [3.005, 8.946, 9.377], [9.583, 1.3, 7.546], [5.411, 6.386, 5.524], [4.66, 1.943, 6.498], [0.157, 7.94, 5.277], [6.974, 6.236, 5.996], [3.596, 0.39, 12.371], [3.026, 1.563, 9.904], [8.141, 2.774, 11.14], [1.915, 0.639, 7.734], [9.534, 1.0, 5.942], [1.792, 3.168, 7.863], [2.84, 7.321, 5.359], [8.152, 7.243, 8.557], [7.395, 0.229, 8.161], [2.162, 9.77, 5.473], [4.149, 7.168, 7.66], [7.429, 4.682, 5.677], [3.195, 5.057, 6.444], [1.643, 8.293, 5.856], [6.729, 3.438, 10.299], [4.371, 6.94, 10.228], [9.048, 9.944, 5.675], [7.467, 2.858, 7.591], [6.554, 8.836, 12.295], [2.626, 5.755, 11.736], [5.81, 2.256, 10.869], [4.41, 3.12, 7.588], [1.981, 0.748, 6.089], [3.223, 1.668, 11.535], [0.559, 1.899, 9.8], [5.537, 8.992, 8.859], [1.769, 2.336, 12.075], [7.337, 3.072, 5.983], [9.196, 7.953, 7.529], [1.437, 8.235, 7.453], [0.212, 9.069, 11.459], [0.764, 8.661, 21.017], [9.052, 0.938, 19.108], [2.238, 0.558, 24.295], [0.485, 6.957, 24.72], [7.746, 2.989, 21.04], [2.241, 9.805, 22.711], [6.598, 9.566, 18.703], [5.739, 9.812, 22.708], [9.237, 0.56, 24.293], [5.738, 7.286, 22.908], [6.008, 8.176, 17.251], [5.738, 0.562, 24.292], [2.276, 6.022, 17.58], [9.979, 4.953, 16.161], [5.738, 2.035, 22.902], [7.448, 0.612, 17.437], [7.489, 8.399, 23.191], [7.489, 4.517, 24.665], [5.738, 5.812, 24.296], [0.49, 3.145, 23.193], [3.989, 4.516, 24.668], [4.335, 0.478, 20.182], [9.419, 4.435, 20.496], [0.311, 1.999, 18.651], [8.066, 5.83, 20.064], [4.018, 8.437, 21.118], [5.728, 4.469, 19.825], [2.346, 9.68, 15.925], [0.488, 4.515, 24.665], [9.239, 7.28, 22.899], [5.561, 7.223, 19.15], [7.491, 6.959, 24.718], [7.236, 8.182, 21.121], [7.489, 3.149, 23.191], [2.238, 7.278, 22.905], [4.373, 7.685, 16.234], [3.987, 8.397, 23.195], [8.807, 1.147, 21.033], [7.488, 9.767, 24.666], [0.487, 9.764, 24.662], [1.511, 0.681, 19.479], [2.238, 2.028, 22.904], [0.292, 5.688, 19.729], [2.799, 8.851, 18.718], [3.986, 6.958, 24.723], [6.279, 6.215, 20.653], [9.239, 2.031, 22.904], [9.478, 3.691, 18.613], [3.982, 3.067, 21.125], [5.663, 2.381, 20.393], [3.988, 3.148, 23.193], [2.538, 7.94, 17.03], [7.406, 6.988, 16.698], [2.394, 9.706, 20.528], [2.238, 5.808, 24.297], [5.738, 4.564, 22.71], [3.987, 1.708, 24.719], [3.989, 9.766, 24.668], [0.574, 5.059, 17.769], [7.487, 1.709, 24.717], [9.236, 9.808, 22.708], [6.055, 1.959, 18.453], [5.716, 9.494, 20.508], [9.239, 4.558, 22.707], [0.488, 1.706, 24.723], [10.493, 2.694, 20.887], [0.285, 9.964, 16.12], [6.199, 9.988, 16.23], [9.238, 5.811, 24.291], [0.596, 1.39, 16.758], [0.489, 8.394, 23.19], [2.24, 4.557, 22.712], [8.954, 9.846, 17.002], [9.255, 7.113, 14.802], [10.098, 9.849, 14.38], [2.958, 5.443, 20.247], [7.699, 0.325, 13.932], [3.972, 8.709, 13.322], [1.069, 5.845, 13.86], [3.563, 1.054, 17.544], [0.536, 3.246, 14.468], [7.146, 4.301, 17.322], [0.466, 7.976, 16.794], [6.995, 1.899, 12.03], [6.955, 0.632, 20.901], [1.654, 3.446, 18.191], [7.97, 6.648, 11.827], [9.386, 8.201, 19.262]]}, "structure_after_r2SCAN": {"cell_angstrom": [10.5, 10.5, 30.0], "elements": "O O O O Si O O Si O Si O Si O O O O O Si Si O O Si Si Si O Si O O O Si O O O Si Si O O O Si O Si O O Si O Si O O Si O O O O O Si O O O O O O Si O Si Si O O O Si O O Si O O Hf O O O O O Hf O Hf Hf O O O Hf Hf O Hf Hf O O Hf Hf O O O O O O O O O Hf O O Hf Hf O O O O O O O Hf O O O Hf Hf Hf O Hf Hf O O O Hf O O O Hf O O O Hf O Hf O Hf O O Ra O Ra Ra Ra O Ra Ra Ra O O O O O Ra", "tags": "1110101011001110101010100111111101010000011100000000000110011100111100011122121222121121222221111111221212212122121121211121112222122112211121221111111111111111", "positions_angstrom": [[8.303, 2.104, 16.001], [7.73, 8.199, 9.799], [9.562, 1.966, 12.104], [5.884, 2.443, 5.549], [0.452, 1.548, 11.376], [0.564, 1.267, 5.464], [0.747, -0.015, 11.646], [8.22, 1.629, 8.349], [8.819, 5.945, 9.322], [3.124, 5.92, 10.162], [4.979, 0.571, 7.314], [3.121, 4.092, 7.731], [4.451, 2.713, 11.636], [0.356, 8.699, 9.867], [10.572, 5.923, 11.214], [8.508, 2.124, 5.309], [9.206, 8.846, 11.911], [9.2, 8.319, 5.926], [1.608, 8.18, 9.014], [8.0, 7.351, 5.32], [5.619, 0.932, 9.919], [5.835, 0.018, 8.567], [7.777, 8.13, 11.432], [1.862, 1.843, 8.826], [3.276, 1.653, 5.68], [4.312, 8.027, 9.004], [8.581, 1.818, 9.869], [3.418, 4.664, 9.231], [1.24, 7.927, 12.281], [1.228, 6.234, 12.284], [8.821, 4.15, 11.473], [1.885, 6.639, 9.408], [7.012, 6.582, 7.597], [9.03, 5.616, 10.889], [3.934, 6.487, 6.218], [3.011, 8.938, 9.366], [9.583, 1.3, 7.546], [5.411, 6.386, 5.524], [4.66, 1.943, 6.498], [0.157, 7.94, 5.277], [6.974, 6.236, 5.996], [3.619, 0.334, 12.303], [3.032, 1.589, 9.893], [8.154, 2.705, 11.157], [1.915, 0.639, 7.734], [9.534, 1.0, 5.942], [1.792, 3.168, 7.863], [2.84, 7.321, 5.359], [8.152, 7.243, 8.557], [7.395, 0.229, 8.161], [2.162, 9.77, 5.473], [4.149, 7.168, 7.66], [7.429, 4.682, 5.677], [3.195, 5.057, 6.444], [1.643, 8.293, 5.856], [6.736, 3.399, 10.339], [4.417, 6.938, 10.217], [9.048, 9.944, 5.675], [7.467, 2.858, 7.591], [6.629, 8.747, 12.316], [2.675, 5.714, 11.704], [5.811, 2.222, 10.913], [4.41, 3.12, 7.588], [1.981, 0.748, 6.089], [3.213, 1.64, 11.536], [0.563, 1.904, 9.801], [5.553, 8.986, 8.841], [1.758, 2.273, 12.1], [7.337, 3.072, 5.983], [9.196, 7.953, 7.529], [1.437, 8.235, 7.453], [0.261, 8.985, 11.466], [1.153, 8.849, 20.963], [9.505, 1.042, 19.062], [2.653, 0.705, 24.242], [0.901, 7.104, 24.666], [8.154, 3.124, 20.992], [2.657, 9.952, 22.658], [7.07, 9.687, 18.677], [6.154, 9.959, 22.654], [9.652, 0.706, 24.24], [6.154, 7.432, 22.855], [6.323, 8.343, 17.237], [6.153, 0.709, 24.238], [2.7, 6.137, 17.507], [10.21, 5.122, 16.25], [6.153, 2.182, 22.848], [7.864, 0.768, 17.374], [7.904, 8.546, 23.138], [7.904, 4.663, 24.611], [6.153, 5.958, 24.243], [0.905, 3.291, 23.14], [4.405, 4.662, 24.615], [4.805, 0.629, 20.103], [9.838, 4.586, 20.412], [0.771, 2.124, 18.598], [8.459, 5.94, 19.941], [4.429, 8.593, 21.081], [6.122, 4.611, 19.767], [2.687, 9.729, 15.817], [0.903, 4.661, 24.611], [9.654, 7.427, 22.845], [5.921, 7.379, 19.139], [7.906, 7.106, 24.665], [7.648, 8.298, 21.083], [7.904, 3.296, 23.137], [2.653, 7.424, 22.852], [4.723, 7.823, 16.183], [4.402, 8.544, 23.142], [9.233, 1.3, 20.966], [7.904, 9.913, 24.613], [0.902, 9.911, 24.609], [1.982, 0.856, 19.472], [2.654, 2.174, 22.85], [0.698, 5.836, 19.661], [3.264, 9.021, 18.65], [4.401, 7.104, 24.67], [6.696, 6.338, 20.585], [9.655, 2.177, 22.85], [9.907, 3.78, 18.591], [4.412, 3.196, 21.086], [6.078, 2.501, 20.31], [4.403, 3.295, 23.14], [2.898, 8.063, 17.004], [7.693, 7.176, 16.665], [2.798, 9.835, 20.464], [2.653, 5.955, 24.243], [6.153, 4.71, 22.656], [4.403, 1.854, 24.666], [4.405, 9.913, 24.615], [0.981, 5.195, 17.72], [7.902, 1.856, 24.664], [9.651, 9.955, 22.655], [6.51, 2.122, 18.381], [6.141, 9.633, 20.442], [9.654, 4.704, 22.654], [0.903, 1.852, 24.669], [10.912, 2.848, 20.873], [0.632, 10.042, 16.053], [6.475, 10.212, 16.269], [9.653, 5.957, 24.237], [0.97, 1.444, 16.736], [0.904, 8.541, 23.137], [2.656, 4.703, 22.659], [9.296, 9.931, 16.92], [9.547, 7.238, 14.777], [10.434, 9.972, 14.315], [3.406, 5.53, 20.142], [7.906, 0.189, 13.88], [4.06, 8.639, 13.297], [0.958, 5.656, 13.719], [4.005, 1.097, 17.403], [0.187, 3.115, 14.545], [7.594, 4.483, 17.286], [0.832, 8.085, 16.793], [6.999, 1.852, 12.064], [7.392, 0.762, 20.867], [2.07, 3.575, 18.093], [8.064, 6.558, 11.811], [9.704, 8.333, 19.156]]}, "run_times": ["melt and quench of 2 cells with the learned potential PET-MAD, 64 runs (160 atoms): 1,939 to 7,159 s each on 4 vCPUs (AMD EPYC, Intel Xeon).", "r²SCAN relaxation, 127 runs (160 atoms): 325 to 2,593 s each on 16 vCPUs (AMD EPYC, Intel Xeon).", "HSE06 single point, 4 runs (160 atoms): 514 to 801 s each on 16 vCPUs (AMD EPYC, Intel Xeon)."]}